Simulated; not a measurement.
{"formula": "Sr3Si2As4", "space_group": "C2/c", "property": "orbital make-up of the electronic states", "method": {"name": "r²SCAN+rVV10, with Löwdin's projections of the states", "program": "our DFT code", "known_error": "In our tests on 61 crystals, our DFT code and VASP agreed within 0.05 eV on a centre and 1 point on a share nine times in ten, but another choice of orbitals often changes a share by 10 to 60% of itself, and typically moves a centre by 0.1 eV, or by 0.3 for an early metal's d and 0.7 for a metal's p."}, "notes": ["Our DFT code projects the states on free atoms' orbitals, made orthogonal by Löwdin's method, and our own script averages over energy, so counts and shares are approximate.", "A shell's centre is the mean energy of the middle 80% of its filled states, over all its element's atoms, and its marks are the means around their 10% and 90% points. Its count includes its share of the bonds, so a formally empty shell has one too.", "Energies are from the valence-band top, and states are counted down to −17 eV. A shell may have gaps between its marks, so its centre is a mean and needn't be a level. Weight in a distant band can pull a mark far out, and the centre too.", "The shares of the highest filled and the lowest empty state are means over any states that are degenerate with them. Those within 0.3 eV can differ, since a flatter band nearby can outweigh that state.", "The rest of the states lies in shells that aren't named, such as most elements' outer s, or in no orbital, as between the atoms. Most metals' empty p shells aren't projected on, so their neighbours' counts and shares take in part of that weight.", "The empty d shell of Sr is projected on for the shares, and not for the counts.", "The d shell of Sr is wide enough to take in part of the neighbours' states, so its weight in the filled states can be too high.", "The remaining notes are on the crystal's structure and ground state.", "The gap in r²SCAN+rVV10 is typically 20 to 30% too narrow, by our tests."], "structure": {"cell": {"a": 9.197, "b": 16.824, "c": 7.373, "beta": 122.49}, "sites": [["Sr", "4e", 0, 0.0582, 0.25], ["Sr", "4e", 0, 0.5655, 0.25], ["Sr", "4e", 0, 0.8136, 0.25], ["Si", "8f", 0.1514, 0.3209, 0.3441], ["As", "8f", 0.245, 0.4334, 0.2523], ["As", "8f", 0.2467, 0.1968, 0.2816]], "relaxed_in": "r²SCAN+rVV10", "starting_structure": "a measured one from the Crystallography Open Database"}, "values": {"filled_shells": {"Si 3p": {"electrons_per_atom": 2.5, "centre_eV": null, "lower_mark_eV": null, "upper_mark_eV": -1.5}, "As 4s": {"electrons_per_atom": 1.7, "centre_eV": -9.84, "lower_mark_eV": -11.8, "upper_mark_eV": -5.4}, "As 4p": {"electrons_per_atom": 4.4, "centre_eV": -1.7, "lower_mark_eV": -4.5, "upper_mark_eV": -0.4}}, "shares_within_0.3_eV_of_the_valence_band_top_percent": {"As 4p": 74, "Sr 4d": 13, "Si 3p": 6, "the rest": 7}, "shares_within_0.3_eV_of_the_conduction_band_bottom_percent": {"Sr 4d": 57, "As 4p": 14, "Si 3p": 12, "As 4s": 2, "the rest": 16}, "shares_of_the_highest_filled_state_percent": {"As 4p": 90, "Sr 4d": 6, "Si 3p": 1, "the rest": 3}, "shares_of_the_lowest_empty_state_percent": {"Sr 4d": 62, "Si 3p": 11, "As 4p": 11, "As 4s": 2, "the rest": 14}}, "ground_state": {"method": "r²SCAN+rVV10", "program": "our DFT code", "energy_above_hull_meV_per_atom": 0, "magnetic_order": "none"}, "notes_on_the_results": {"notes": ["Part of Si 3p lies far down, among the s bands, which pull its lower mark down to −10.4 eV, and can pull its centre too, which comes out at −4.44 eV, so neither is given as a value."]}, "run_times": {"this_property": ["Our DFT code, r²SCAN+rVV10 single point with density of states, 2 runs (18 atoms, 4×4×4 k-mesh, 9×9×9 k-mesh for the density of states): 80 to 98 s each on 16 vCPUs (AMD EPYC).", "Of these, the runs added for the analysis of the shells (methods run: r²SCAN+rVV10) used 26 vCPU-minutes.", "Of these, the runs added for the analysis of the band edges (methods run: r²SCAN+rVV10) used 21 vCPU-minutes.", "A calculation may also rest on runs that weren't added for it."]}}